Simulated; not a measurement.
{"step": "Si3H8* → SiH3SiH2* + SiH3*", "covered_by": "(EtCp)*, 5 in the cell, or 3.4 a nm²", "abbreviations": {"EtCp": "ethylcyclopentadienyl, C7H9"}, "face": "CoSi₂(111)", "about": "Part of a network of reactions for the thermal atomic layer deposition of CoSi2 on itself. In rev-vdW-DF2 it had the lowest surface energy of 18 endings of 9 low-index faces that aren't polar, each in its smallest cell, at chemical potentials midway between those of the film's equilibria with its two neighbouring solids. In rev-vdW-DF2's tests of this slab with Cl, CO and an adatom, a finer k-mesh than the energies' moved an energy of adsorption by up to 0.02 eV (1.6%), a wider cell (where the site was the same) by 0.01 eV (1.2%), and more held layers by 0.09 eV (7.5%), where the percentages are of those energies' mean size.", "method": "Plane-wave PAW DFT in our DFT code. rev-vdW-DF2 made the structures and vibrations, from starts that learned potentials proposed, and r²SCAN+rVV10, optB88-vdW and RPBE are single points on those structures. optB88-vdW is close kin to rev-vdW-DF2, so their agreement shows little. RPBE has no dispersion, so it binds large fragments too weakly, to the slab and to each other. A star marks what is adsorbed. Energies are electronic, with no zero-point energy unless they say so. PET-MAD ran with D3 dispersion. The slab is Co48Si96, with its lowest 72 atoms held, in a cell of 1.49 nm² by 32.5 Å, with a dipole correction. Its k-mesh is 2×2 shifted for structures and 3×3 shifted for energies, which are extrapolated from a Gaussian smearing of 0.2 eV. Each energy had a search for lower electronic states. rev-vdW-DF2's also tested for a magnet, and the other methods have spin only where it found one. In a bond or a structure the slab's atoms are marked (s) and the layer's (l), and z is from the slab's highest atom under the layer alone. Atoms count as bonded within 1.22 times the sum of their covalent radii plus 0.1 Å, and hollows of different stacking aren't told apart. Wavenumbers are with the slab held still, so by the reduced mass the stretch of a bond to one of its atoms is too low, by up to about half where that atom is much the lighter. The layer is held still too, so the stretch of a heavy atom's bond to one of its light atoms can be several times too low. The layer's copies are spectators, and whatever the equation names is added to them. Every structure has that same count, which stay whole on the slab but are arranged anew, and its energy is taken against the layer alone, as its own search arranged it, which needn't be the lowest way. What is added can squeeze the spectators into the rest of a small cell, which can cost more than on a wide face at this coverage. Only a metal atom that is added, bare or in a complex, may bond to spectators, and not if one of its ligands is their like. Any other bond to one counts as another species, and so as another step. Whether such a layer would form, or last at a process's temperature, isn't tested here. Each reactant and product is at its lowest found, in a cell of its own with the whole layer. But Si3H8* was sought by landing the free molecule, so a lower form may lie behind a barrier. A path may pass through such a form, and the values still count from the given one.", "the_layer_alone_in_rev-vdW-DF2": {"copies_by_their_bonds": {"C to 1 Co and 1 Si (×2); C to 1 Si": 1, "C to 1 Co and 1 Si; C to 1 Si (×2)": 1, "C to 1 Co; C to 1 Co and 1 Si; C to 1 Si": 1, "C to 1 Co; C to 1 Si (×2)": 1, "C to 1 Si": 1}}, "search": "The learned potential PET-MAD began 36 scans and 80 guesses with the bonds half made, tried tops in 112 further arrangements of the spectators, and refined the lowest. DFT tried 2 of its lowest paths, and a lower one may exist. Moves between sites, of the spectators too, are taken to be faster than the step.", "known_errors": ["Against 15 barriers of small molecules on Ru, Rh, Ir and NiAl, derived from measurements (three are those of functionals that match molecular beams, one of them RPBE), the mean absolute error was 0.41 eV (46% of the mean size) in rev-vdW-DF2, 0.50 (55%) in r²SCAN+rVV10, 0.35 (39%) in optB88-vdW and 0.16 (18%) in RPBE. On average rev-vdW-DF2 put the 7 from the gas 0.56 eV (77%) too low, the 5 splittings on the surface 0.29 eV (31%) too low and the 3 recombinations 0.28 eV (22%) too high. In rev-vdW-DF2, 29 differences between them of over 0.2 eV (0.87 on average) were 58% off, and 86% had the right sign. So rev-vdW-DF2 missed our pass mark (0.2 eV and 25%, with differences under 50% off and 85% right in sign). RPBE met it. Trends between faces are barely tested. No measured case had a halogen, a precursor or a large ligand, or was on Mo or a silicide.", "That check is of clean faces. Among spectators only two values were checked, water's binding among O on Ru and CO's barrier to burning among O on Rh (with 0.44 of a layer, against the measured 0.5), and the mean absolute error was 0.18 eV (20% of the mean size) in rev-vdW-DF2, 0.33 (37%) in r²SCAN+rVV10, 0.18 (21%) in optB88-vdW and 0.27 (30%) in RPBE. These are too few for a pass.", "A lower arrangement may exist. A fragment that is no step's reactant has seldom had such a start.", "Of 161 random states and tops on covered faces, a search twice as long from another seed found one lower by over 0.1 eV for 29 (18%), by 1.12 eV at most, and only a higher one for 25. It found one for 1 of the 2 that had none.", "In 14 random cases with no spin in the narrower cells, VASP's r²SCAN+rVV10 gave the saddles' heights over their two ends within 0.008 eV of this program's on average (1.0% of their mean size), and 0.04 eV at worst."], "outcome": "On the lowest proposed path DFT couldn't converge this step's saddle, so the barrier is only an estimate, which may be too high or too low. The top is no stationary point: DFT relaxed it with its reacting coordinates held where PET-MAD's path was highest, and with springs on any other bond within the adsorbate that was about to part. ", "top_above_the_reactants_eV": {"clean": {"rev-vdW-DF2": 0.76, "r²SCAN+rVV10": 0.73, "optB88-vdW": 0.88, "RPBE": 0.97}}, "top_above_the_free_molecule_eV": {"clean": {"rev-vdW-DF2": 0.24, "r²SCAN+rVV10": 0.24, "optB88-vdW": 0.26, "RPBE": 1.26}}, "top_above_the_products_eV": {"clean": {"rev-vdW-DF2": 2.59, "r²SCAN+rVV10": 3.16, "optB88-vdW": 2.3, "RPBE": 2.45}}, "reaction_energy_eV": {"covered": {"rev-vdW-DF2": -0.56, "r²SCAN+rVV10": -0.48, "optB88-vdW": -0.72, "RPBE": -0.95, "range": "0.47 eV, 69% of their mean size (0.24 eV without RPBE)", "signs": "agree"}, "clean": {"rev-vdW-DF2": -1.83, "r²SCAN+rVV10": -2.43, "optB88-vdW": -1.42, "RPBE": -1.48}}, "in_rev-vdW-DF2": {"apart": {"Si3H8*": "it lies clear of the slab", "SiH3SiH2*": "Si to 1 Co and 2 Si; H to 1 Si", "SiH3*": "Si to 1 Co and 1 Si"}, "at_the_top": {"bonds_to_the_slab_Å": "none, and the nearest contact is 4.79 Å", "own_bonds_Å": {"Si1–H2": 1.5, "Si1–H3": 1.49, "Si1–H4": 1.5, "Si1–Si5": 2.36, "Si5–H6": 1.52, "Si5–H7": 1.51, "Si8–H9": 1.49, "Si8–H10": 1.51, "Si8–H11": 1.51}, "bader_charge_e": -0.19, "bader_charges_e": {"Si1": 1.88, "Si5": 1.2, "Si8": 1.88}, "work_function_eV": {"the_layer_alone": 3.71, "with_it": 4.38}, "moment_of_the_cell_μB": 0.2, "to_the_nearest_spectators_Å": ["H10–H(l) 2.27", "Si5–H(l) 2.71", "Si8–H(l) 2.99"]}}, "notes": ["Some of the clean face's values are from a cell of another width.", "The top's structure and vibrations were found without spin. Its single point has spin, which lowers it by 0.15 eV in rev-vdW-DF2.", "The two faces' tops are bound in unlike ways, so their difference includes a change of path.", "In RPBE the reactant lies above the free molecule at this structure, so barriers and rates from that state mean little there."], "notes_on_the_results": {"doubts": ["SiH3SiH2* on the clean face is 0.34 eV higher in rev-vdW-DF2 in the lowest pose found with no bond past the usual limit.", "SiH3*, with the layer, moves an atom of the slab by about 0.79 Å, so it doesn't simply lie on the face as that was cut."]}, "run_times": ["a search for a fragment's layers with the learned potential PET-MAD (272 atoms): 11,290 s on 16 vCPUs (AMD EPYC).", "anneals by molecular dynamics, and relaxations with a learned potential, and not DFT (224 atoms): 123 s on one shared H100.", "relaxations with a learned potential, and not DFT (224 atoms): 2 s on one shared H100.", "rev-vdW-DF2 relaxation of a slab in our DFT code, 4 runs (224 atoms): 333 to 843 s each on 16 vCPUs (AMD EPYC, Intel Xeon).", "rev-vdW-DF2 single point on a slab in our DFT code, with a search for lower electronic states, 2 runs (224 to 235 atoms): 541 to 1,719 s each on 32 vCPUs (Intel Xeon).", "a search for a fragment's poses with the learned potential PET-MAD (155 atoms): 873 s on 16 vCPUs (AMD EPYC).", "a search for a step's saddles with the learned potential PET-MAD, 2 runs (155 to 235 atoms): 4,178 to 14,520 s each on 16 vCPUs (AMD EPYC).", "a search for a fragment's poses among spectators with the learned potential PET-MAD (235 atoms): 1,940 s on 16 vCPUs (Intel Xeon).", "rev-vdW-DF2 search for a saddle and its ends in our DFT code, with the learned potential PET-MAD choosing the steps (235 atoms): 4,890 s on 16 vCPUs (AMD EPYC).", "r²SCAN+rVV10 single point on a slab in our DFT code, with a search for lower electronic states, 2 runs (224 to 235 atoms): 291 to 580 s each on 32 vCPUs (AMD EPYC, Intel Xeon).", "optB88-vdW single point on a slab in our DFT code, with a search for lower electronic states, 2 runs (224 to 235 atoms): 86 to 601 s each on 32 vCPUs (AMD EPYC, Intel Xeon).", "RPBE single point on a slab in our DFT code, with a search for lower electronic states, 2 runs (224 to 235 atoms): 72 to 341 s each on 32 vCPUs (AMD EPYC, Intel Xeon).", "rev-vdW-DF2 single point on a slab in our DFT code, with a search for lower electronic states (224 atoms): 81 s on 16 vCPUs (Intel Xeon).", "rev-vdW-DF2 force constants of an adsorbate by finite differences in our DFT code, 2 runs (235 atoms): 1,466 to 1,516 s each on 16 vCPUs (Intel Xeon).", "rev-vdW-DF2 search for a saddle and its ends in our DFT code, with the learned potential PET-MAD choosing the steps (235 atoms): 5,783 s on 32 vCPUs (AMD EPYC)."]}